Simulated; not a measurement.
{"formula": "CsNaCeCl6", "space_group": "P-31c", "property": "orbital make-up of the electronic states", "method": {"name": "r²SCAN+rVV10, with Löwdin's projections of the states", "program": "our DFT code", "known_error": "In our tests on 61 crystals, our DFT code and VASP agreed within 0.05 eV on a centre and 1 point on a share nine times in ten, but another choice of orbitals often changes a share by 10 to 60% of itself, and typically moves a centre by 0.1 eV, or by 0.3 for an early metal's d and 0.7 for a metal's p."}, "notes": ["Our DFT code projects the states on free atoms' orbitals, made orthogonal by Löwdin's method, and our own script averages over energy, so counts and shares are approximate.", "A shell's centre is the mean energy of the middle 80% of its filled states, over all its element's atoms, and its marks are the means around their 10% and 90% points. Its count includes its share of the bonds, so a formally empty shell has one too.", "Energies are from the valence-band top, and states are counted down to −12 eV, or −17 for Cs 5p, Ce 5d and Cl 3p. A shell may have gaps between its marks, so its centre is a mean and needn't be a level. Weight in a distant band can pull a mark far out, and the centre too.", "The shares of the highest filled and the lowest empty state are means over any states that are degenerate with them. Those within 0.3 eV can differ, since a flatter band nearby can outweigh that state.", "The rest of the states lies in shells that aren't named, such as most elements' outer s, or in no orbital, as between the atoms. Most metals' empty p shells aren't projected on, so their neighbours' counts and shares take in part of that weight.", "The empty d shell of Cs isn't projected on, so the other atoms' shares take in part of that weight.", "The d shell of Ce is wide enough to take in part of the neighbours' states, so its weight in the filled states can be too high.", "These states are calculated without spin–orbit coupling, which would split Ce 4f and Cs 5p.", "The remaining notes are on the crystal's structure and ground state.", "The gap of a halide in r²SCAN+rVV10 is typically 25 to 35% too narrow, by our tests."], "values": {"filled_shells": {"Cs 5p": {"electrons_per_atom": 6.0, "centre_eV": -5.41, "lower_mark_eV": -5.4, "upper_mark_eV": -5.2}, "Ce 5d": {"electrons_per_atom": 2.0, "centre_eV": null, "lower_mark_eV": null, "upper_mark_eV": -1.1}, "Ce 4f": {"electrons_per_atom": 0.9, "centre_eV": -0.49, "lower_mark_eV": -0.8, "upper_mark_eV": -0.3}, "Cl 3p": {"electrons_per_atom": 5.5, "centre_eV": -0.77, "lower_mark_eV": -1.7, "upper_mark_eV": -0.1}}, "shares_within_0.3_eV_of_the_valence_band_top_percent": {"Cl 3p": 98, "Ce 4f": 1, "the rest": 1}, "shares_within_0.3_eV_of_the_conduction_band_bottom_percent": {"Ce 4f": 97, "Cl 3p": 3}, "shares_of_the_highest_filled_state_percent": {"Cl 3p": 98, "the rest": 1}, "shares_of_the_lowest_empty_state_percent": {"Ce 4f": 100}}, "structure": {"cell": {"a": 7.056, "c": 14.892}, "sites": [["Cs", "2b", 0, 0, 0], ["Na", "2c", "1/3", "2/3", 0.25], ["Ce", "2d", "2/3", "1/3", 0.25], ["Cl", "12i", 0.0148, 0.3809, 0.6474]], "relaxed_in": "r²SCAN+rVV10", "starting_structure": "a calculated one from the Alexandria database"}, "ground_state": {"method": "r²SCAN+rVV10", "program": "our DFT code", "energy_above_hull_meV_per_atom": 44, "magnetic_order": "none"}, "notes_on_the_results": {"notes": ["Part of Ce 5d lies far down, among the s bands, which pull its lower mark down to −13.1 eV, and can pull its centre too, which comes out at −3.17 eV, so neither is given as a value.", "The highest energy at which Cs 5p holds most of the states is −5.39 eV, and the next band begins 3.55 eV above that."]}, "run_times": {"this_property": ["Our DFT code, r²SCAN+rVV10 single point with density of states (18 atoms, 48 k-points, 324-point k-mesh for the density of states): 47 s on 16 vCPUs (Intel Xeon)."]}}